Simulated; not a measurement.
{"formula": "Ag3MnBr8", "space_group": "C2/m", "property": "orbital make-up of the electronic states", "method": {"name": "r²SCAN+U+rVV10 (U = 1.7 eV on Mn), with Löwdin's projections of the states", "program": "our DFT code", "known_error": "In our tests on eleven compounds of Cr to Ni, VASP's U, which acts on other orbitals than our DFT code's, gave the d states 1 to 9 points more of the valence edge, in one made the lowest empty state another band's, and moved the d states' centre up by up to 0.4 eV and the anion's p down by up to 0.6 in the five where those were compared, while another choice of orbitals often changes a share by 10 to 60% of itself."}, "notes": ["Our DFT code projects the states on free atoms' orbitals, made orthogonal by Löwdin's method, and our own script averages over energy, so counts and shares are approximate.", "A shell's centre is the mean energy of the middle 80% of its filled states, over all its element's atoms, and its marks are the means around their 10% and 90% points. Its count includes its share of the bonds, so a formally empty shell has one too.", "Energies are from the Fermi level, and states are counted down to −12 eV, or −17 for Br 4p. A shell may have gaps between its marks, so its centre is a mean and needn't be a level. Weight in a distant band can pull a mark far out, and the centre too.", "The U lowers the filled states of the shell that it acts on and raises the empty ones, so these figures depend on its size.", "Densities of states are of both spins, and are converged to about 5%, except beside narrow peaks and in dips. Those at the Fermi level are averaged over about 0.1 eV, so beside a steep edge they take in its tail.", "The rest of the states lies in shells that aren't named, such as most elements' outer s, or in no orbital, as between the atoms. Most metals' empty p shells aren't projected on, so their neighbours' counts and shares take in part of that weight.", "These states are calculated without spin–orbit coupling, which would split Br 4p.", "The remaining notes are on the crystal's structure and ground state.", "r²SCAN+U+rVV10 can choose the wrong magnetic order, or give one to a crystal that really has none."], "caution": "The crystal's structure or ground state is in some doubt; see the notes after the results.", "structure": {"cell": {"a": 13.799, "b": 7.502, "c": 7.145, "beta": 118.55}, "sites": [["Ag", "2a", 0, 0, 0], ["Ag", "4f", 0.25, 0.25, 0.5], ["Mn", "2b", 0, 0.5, 0], ["Br", "4i", 0.2587, 0, 0.2555], ["Br", "4i", 0.2671, 0, 0.7776], ["Br", "8j", 0.0055, 0.2451, 0.7511]], "relaxed_in": "r²SCAN+U+rVV10 (U = 1.7 eV on Mn)", "starting_structure": "a calculated one from the Alexandria database"}, "values": {"filled_shells": {"Ag 4d": {"electrons_per_atom": 9.6, "centre_eV": -3.57, "lower_mark_eV": -4.8, "upper_mark_eV": -1.7}, "Mn 3d": {"electrons_per_atom": 5.2, "centre_eV": -3.56, "lower_mark_eV": -4.5, "upper_mark_eV": -1.5}, "Br 4p": {"electrons_per_atom": 5.4, "centre_eV": -2.49, "lower_mark_eV": -4.6, "upper_mark_eV": -0.7}}, "states_at_the_fermi_level_per_eV_per_atom": 0.46, "mean_states_per_eV_per_atom_in_ranges_from_the_fermi_level": {"−1.5 to 0 eV": 0.81, "−0.3 to 0 eV": 0.39, "0 to 0.3 eV": 0.52, "0 to 1.5 eV": 0.17}, "shares_at_the_fermi_level_percent": {"Br 4p": 72, "Ag 4d": 26, "Mn 3d": 1, "the rest": 1}, "states_at_the_fermi_level_per_eV_per_atom_of_its_element": {"Ag 4d": 0.47, "Mn 3d": 0.071, "Br 4p": 0.49}}, "ground_state": {"method": "r²SCAN+U+rVV10", "program": "our DFT code", "energy_above_hull_meV_per_atom": 18, "magnetic_order": "antiferromagnetic"}, "notes_on_the_results": {"notes": ["Within 1.5 eV of the Fermi level the density of states, per eV and atom and averaged over about 0.1 eV, is highest (1.20) at −0.80 eV. Within 1.5 eV of the Fermi level it is lowest (0.000) at the upper end of that range.", "The remaining notes are on the crystal's structure and ground state.", "The crystal's relaxation moved far from the starting structure.", "The electrons with a U may settle in several states, and this is the lowest that a search found in this cell.", "The crystal comes out as a metal with its U, which suits insulators: a U favours moments, and an order of charges or orbitals that would open a gap can be missed."]}, "run_times": {"this_property": ["Our DFT code, r²SCAN+U+rVV10 single point with density of states (24 atoms, 6×6×6 k-mesh, 10×10×10 k-mesh for the density of states, spin-polarised): 11 min on 16 vCPUs (Intel Xeon)."]}}